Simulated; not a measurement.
{"formula": "Ni2HfSi", "space_group": "P6_3/mmc", "property": "plasma frequency and Fermi velocity", "method": {"name": "r²SCAN", "program": "The DFT code and BoltzTraP2 26.3.1", "known_error": "In our tests on 28 metals, its plasma frequencies missed the measured ones by 13% in the median and were mostly too high, most of all in the magnets Fe and FeSn, at 1.7 and 2.6 times the measured."}, "notes": ["BoltzTraP2 interpolated the bands from 165 irreducible k-points. The sums over the Fermi surface are at 300 K, without spin–orbit coupling. The plasma frequency is Drude's, unscreened. All electrons are taken to have one mean free path λ, which isn't calculated. Correlations that make electrons heavier are left out.", "These are the figures of the magnetic order that is given, and can change much with that order."], "caution": "The crystal's structure or ground state is in some doubt; see the notes after the results.", "values": {"plasma_frequency_eV": 3.76, "rms_fermi_velocity_1e5_m_per_s": 3.25, "resistivity_times_mean_free_path_1e-16_ohm_m2": 14.1, "lowest_plasma_frequency_eV": 2.42, "highest_plasma_frequency_eV": 4.27, "resistivity_times_mean_free_path_along_best_axis_1e-16_ohm_m2": 12.0, "resistivity_times_mean_free_path_along_worst_axis_1e-16_ohm_m2": 21.1, "spin_polarisation_of_current_percent": 12}, "structure": {"cell": {"a": 3.933, "c": 8.043}, "sites": [["Ni", "4f", "1/3", "2/3", 0.5814], ["Hf", "2c", "1/3", "2/3", 0.25], ["Si", "2a", 0, 0, 0]], "relaxed_in": "r²SCAN", "starting_structure": "a calculated one from the Alexandria database"}, "ground_state": {"method": "r²SCAN", "program": "dft", "energy_above_hull_meV_per_atom": 44, "magnetic_order": "ferromagnetic", "kind_of_order_is_decided_in_this_method": false}, "notes_on_the_results": {"notes": ["The plasma frequency is 4.27 eV in the ab plane and 2.42 along c, with a root mean square of 3.76.", "The resistivity times λ is 12.0 × 10⁻¹⁶ Ω m² in the ab plane and 21.1 along c, with a harmonic mean of 14.1.", "The mean plasma frequency is 2.82 eV for the majority spin and 2.49 eV for the minority spin, which add in squares. In these sums the two spins have 0.38 and 0.31 states per eV and atom, with root-mean-square velocities of 3.29 and 3.21 × 10⁵ m/s. With one relaxation time, the current's spin polarisation is 12%, in favour of the majority spin.", "The remaining notes are on the crystal's structure and ground state.", "The magnetic order is undecided, since the lowest states are too close to rank with confidence. DFT often gives a metal weak moments that the real one lacks, so this one's may not be real."]}, "run_times": {"this_property": ["r²SCAN single point with band energies, 3 runs (8 atoms, 1,014 k-points, spin-polarised): from 16 s (bands at 76 k-points) to 28 s (bands at 320 k-points) on 16 vCPUs (AMD EPYC), summing to 63 s.", "BoltzTraP2, band interpolation and Boltzmann transport, 2 runs (8 atoms, 12 bands): 7 s (76 irreducible k-points) and 7 s (165 irreducible k-points) on 4 vCPUs (Intel Xeon).", "Together these used 18 vCPU-minutes."]}}